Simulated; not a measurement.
{"formula": "FrLa2CuS4", "space_group": "Cmcm", "property": "electric field gradients and quadrupole couplings", "method": {"name": "r²SCAN+rVV10", "program": "dft", "known_error": "In our tests on 74 crystals, 83 quadrupole couplings of various elements lay typically 10% from the measured ones, and within 25% four times in five, though small ones can be far off."}, "notes": ["The gradients are for atoms at rest. Vzz is the tensor's principal value of largest size. A coupling is the size of eQVzz/h, for the isotope's tabulated quadrupole moment Q (Stone, IAEA, INDC(NDS)-0833, 2021). A site's number counts its element's sites in the structure's order.", "We haven't compared a gradient at Fr with measurement, so the known error doesn't cover it.", "The values leave out spin–orbit coupling.", "The remaining notes are on the crystal's structure and ground state.", "Nearly all the compounds of Fr from which the hull is built are copies of like elements' compounds, so a missing competing phase is likelier than usual.", "r²SCAN+rVV10 puts Cu's and Ag's filled d levels too high, so such a compound's gap is typically 0.6 to 1.1 eV too narrow, and can close."], "caution": "Some of these results are doubtful; see the notes after them.", "values": {"sites": {"Fr": {"Vzz_1e21_V_per_m2": -13.2, "asymmetry": 0.83}, "La": {"Vzz_1e21_V_per_m2": 1.73, "asymmetry": 0.1, "isotope": "139La", "quadrupole_coupling_size_MHz": 8.63, "highest_NQR_line_MHz": 1.85}, "Cu": {"Vzz_1e21_V_per_m2": -2.26, "asymmetry": 0.09, "Vzz_axis": "along a", "isotope": "63Cu", "quadrupole_coupling_size_MHz": 12.0, "highest_NQR_line_MHz": 6.03}, "S1": {"Vzz_1e21_V_per_m2": 0.77, "asymmetry": 0.63, "isotope": "33S", "quadrupole_coupling_size_MHz": 1.29, "highest_NQR_line_MHz": 0.689}, "S2": {"Vzz_1e21_V_per_m2": 6.52, "asymmetry": 0.47, "isotope": "33S", "quadrupole_coupling_size_MHz": 10.9, "highest_NQR_line_MHz": 5.67}, "S3": {"Vzz_1e21_V_per_m2": 3.55, "asymmetry": 0.44, "isotope": "33S", "quadrupole_coupling_size_MHz": 5.95, "highest_NQR_line_MHz": 3.07}}}, "structure": {"cell": {"a": 4.177, "b": 14.71, "c": 14.209}, "sites": [["Fr", "4c", 0, 0.1015, 0.25], ["La", "8f", 0, 0.3655, 0.0588], ["Cu", "4c", 0, 0.8295, 0.25], ["S", "4a", 0, 0, 0], ["S", "4c", 0, 0.4118, 0.25], ["S", "8f", 0, 0.256, 0.611]], "relaxed_in": "r²SCAN+rVV10", "starting_structure": "a guess, made by putting other elements into another crystal's structure, with its cell estimated from like compounds, by learned potentials and a fit to DFT's volumes"}, "ground_state": {"method": "r²SCAN+rVV10", "program": "dft", "energy_above_hull_meV_per_atom": 0, "magnetic_order": "none"}, "notes_on_the_results": {"notes": ["By Löwdin's projections, Cu's d orbitals hold 9.78 electrons, and dxy + dx²−y² − (dxz + dyz)/2 − dz² is −0.03, with z along the axis of Vzz. These counts move charge from anions to cations, so they compare only between sites with like neighbours, and to about 0.03 electron. A positive imbalance makes Vzz more positive, but uneven p orbitals, which aren't counted, often outweigh it.", "Where the asymmetry is near 1, Vzz's sign and axis say little."]}, "run_times": {"this_property": ["r²SCAN+rVV10 single point with electric field gradients (16 atoms, 96 k-points): 17 s on 16 vCPUs (AMD EPYC).", "r²SCAN+rVV10 single point (16 atoms, 96 k-points): 31 s on 16 vCPUs (AMD EPYC).", "Together these used 13 vCPU-minutes."]}}